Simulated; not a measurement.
{"formula": "ZrHg", "space_group": "P4/mmm", "property": "a calculation that gave no result", "of": {"calculation": "magnetocrystalline anisotropy", "settings": {"functional": "r2SCAN", "self-consistent": false}}, "method": {"name": "magnetocrystalline anisotropy, for the crystal as relaxed in r²SCAN", "program": "dft"}, "notes": ["The remaining notes are on the crystal's structure and ground state.", "r²SCAN can give a metal moments that are too large, or that the real one lacks, and can choose the wrong order."], "caution": "The crystal's structure or ground state is in some doubt; see the notes after the results.", "structure": {"cell": {"a": 3.18, "c": 4.223}, "sites": [["Zr", "1a", 0, 0, 0], ["Hg", "1d", 0.5, 0.5, 0.5]], "relaxed_in": "r²SCAN", "starting_structure": "a measured one from the Crystallography Open Database"}, "ground_state": {"method": "r²SCAN", "program": "dft", "energy_above_hull_meV_per_atom": 0, "magnetic_order": "antiferromagnetic", "kind_of_order_is_decided_in_this_method": false}, "notes_on_the_results": {"notes": ["The anisotropy is not settled, since the spins' response to spin–orbit coupling could not be solved.", "The remaining notes are on the crystal's structure and ground state.", "Learned potentials relaxed some other structures of this formula and put them higher, and DFT didn't calculate them, so one may still be lower.", "The magnetic order is undecided, since the lowest states are too close to rank with confidence.", "In its magnetic order, a distortion strains the crystal by up to 1.3% and shifts atoms by up to 0.02 Å, which is averaged out in the structure that is given."]}, "run_times": {"this_calculation": ["r²SCAN single point with force-theorem magnetic anisotropy, stopped by an error, 2 runs (8 atoms, 294 k-points, spin-polarised): 30 to 64 s each on 16 vCPUs (AMD EPYC)."]}}